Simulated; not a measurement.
{"formula": "Pd2Si", "space_group": "P-62m", "property": "sound and Debye temperature", "units": {"Debye temperature": "K", "longitudinal speed of sound": "km/s", "transverse speed of sound": "km/s"}, "notes": ["The starting structure is a measured one from the Crystallography Open Database, with 9 atoms in the primitive cell.", "A method without structure_from relaxed the crystal itself. Its time sums all of its runs on this crystal, with any search of magnetic orders. A method with structure_from starts from that ground state, whose runs its time leaves out, and so does one with relaxed_again_from, which then relaxes the crystal by its own method. Runs on elements and free atoms, which many crystals share, are mostly left out too. Machines differ, so like runs' times can differ severalfold. K-points are counted before symmetry."], "caution": "Some of these results are doubtful; see the notes after them.", "calculated": {"the local density approximation": [{"method": "LDA, from the elastic constants", "program": "our DFT code", "structure_from": "LDA", "calculation": "Christoffel's equation for sound", "values": {"longitudinal speed of sound": 5.51, "transverse speed of sound": 2.47, "Debye temperature": 339}, "vCPU_hours": 1.1, "longest_run": "Our DFT code, LDA relaxation in a fixed cell for the elastic constants (9 atoms, 2,420 k-points, 5 steps): 1.7 min on 16 vCPUs (AMD EPYC)"}], "GGAs": [{"method": "AM05, from the elastic constants", "program": "VASP 6.6.1", "structure_from": "AM05", "calculation": "Christoffel's equation for sound", "values": {"longitudinal speed of sound": 5.43, "transverse speed of sound": 2.47, "Debye temperature": 337}}, {"method": "BLYP, from the elastic constants", "program": "our DFT code", "structure_from": "BLYP", "calculation": "Christoffel's equation for sound", "values": {"longitudinal speed of sound": 4.37, "transverse speed of sound": 1.55, "Debye temperature": 176}, "vCPU_hours": 1.6, "longest_run": "Our DFT code, BLYP relaxation in a fixed cell for the elastic constants (9 atoms, 2,299 k-points, 6 steps): 3.4 min on 16 vCPUs (Intel Xeon)"}, {"method": "PBE, from the elastic constants", "program": "our DFT code", "structure_from": "PBE", "calculation": "Christoffel's equation for sound", "values": {"longitudinal speed of sound": 5.13, "transverse speed of sound": 2.31, "Debye temperature": 311}, "vCPU_hours": 1.1, "longest_run": "Our DFT code, PBE relaxation in a fixed cell for the elastic constants (9 atoms, 2,299 k-points, 5 steps): 1.7 min on 16 vCPUs (AMD EPYC)"}, {"method": "PBEsol, from the elastic constants", "program": "our DFT code", "structure_from": "PBEsol", "calculation": "Christoffel's equation for sound", "values": {"longitudinal speed of sound": 5.4, "transverse speed of sound": 2.45, "Debye temperature": 333}, "vCPU_hours": 1.4, "longest_run": "Our DFT code, PBEsol relaxation in a fixed cell for the elastic constants (9 atoms, 2,420 k-points, 5 steps): 2.1 min on 16 vCPUs (AMD EPYC)"}, {"method": "revPBE, from the elastic constants", "program": "our DFT code", "structure_from": "revPBE", "calculation": "Christoffel's equation for sound", "values": {"longitudinal speed of sound": 5.03, "transverse speed of sound": 2.27, "Debye temperature": 303}, "vCPU_hours": 1.5, "longest_run": "Our DFT code, revPBE relaxation in a fixed cell for the elastic constants (9 atoms, 2,299 k-points, 5 steps): 3.1 min on 16 vCPUs (Intel Xeon)"}, {"method": "RPBE, from the elastic constants", "program": "our DFT code", "structure_from": "RPBE", "calculation": "Christoffel's equation for sound", "values": {"longitudinal speed of sound": 4.99, "transverse speed of sound": 2.25, "Debye temperature": 299}, "vCPU_hours": 0.97, "longest_run": "Our DFT code, RPBE relaxation in a fixed cell for the elastic constants (9 atoms, 2,299 k-points, 5 steps): 94 s on 16 vCPUs (AMD EPYC)"}], "GGAs with dispersion forces": [{"method": "BEEF-vdW, from the elastic constants", "program": "VASP 6.6.1", "structure_from": "BEEF-vdW", "calculation": "Christoffel's equation for sound", "values": {"longitudinal speed of sound": 5.02, "transverse speed of sound": 2.29, "Debye temperature": 305}}, {"method": "optB86b-vdW, from the elastic constants", "program": "VASP 6.6.1", "structure_from": "optB86b-vdW", "calculation": "Christoffel's equation for sound", "values": {"longitudinal speed of sound": 5.24, "transverse speed of sound": 2.36, "Debye temperature": 319}}, {"method": "optB88-vdW, from the elastic constants", "program": "VASP 6.6.1", "structure_from": "optB88-vdW", "calculation": "Christoffel's equation for sound", "values": {"longitudinal speed of sound": 5.04, "transverse speed of sound": 2.21, "Debye temperature": 296}}, {"method": "PBE+D3, from the elastic constants", "program": "our DFT code", "structure_from": "PBE+D3", "calculation": "Christoffel's equation for sound", "values": {"longitudinal speed of sound": 5.38, "transverse speed of sound": 2.47, "Debye temperature": 335}, "vCPU_hours": 1.4, "longest_run": "Our DFT code, PBE+D3 relaxation in a fixed cell for the elastic constants (9 atoms, 2,420 k-points, 5 steps): 2.8 min on 16 vCPUs (AMD EPYC)"}, {"method": "rev-vdW-DF2, from the elastic constants", "program": "VASP 6.6.1", "structure_from": "rev-vdW-DF2", "calculation": "Christoffel's equation for sound", "values": {"longitudinal speed of sound": 5.22, "transverse speed of sound": 2.35, "Debye temperature": 317}}, {"method": "revPBE+D3, from the elastic constants", "program": "our DFT code", "structure_from": "revPBE+D3", "calculation": "Christoffel's equation for sound", "values": {"longitudinal speed of sound": 5.48, "transverse speed of sound": 2.55, "Debye temperature": 348}, "vCPU_hours": 1.4, "longest_run": "Our DFT code, revPBE+D3 relaxation in a fixed cell for the elastic constants (9 atoms, 2,420 k-points, 5 steps): 2.9 min on 16 vCPUs (Intel Xeon)"}, {"method": "rVV10, from the elastic constants", "program": "VASP 6.6.1", "structure_from": "rVV10", "calculation": "Christoffel's equation for sound", "values": {"longitudinal speed of sound": 5.03, "transverse speed of sound": 2.25, "Debye temperature": 299}}, {"method": "vdW-DF-cx, from the elastic constants", "program": "VASP 6.6.1", "structure_from": "vdW-DF-cx", "calculation": "Christoffel's equation for sound", "values": {"longitudinal speed of sound": 5.34, "transverse speed of sound": 2.41, "Debye temperature": 326}}, {"method": "vdW-DF3-opt2, from the elastic constants", "program": "VASP 6.6.1", "structure_from": "vdW-DF3-opt2", "calculation": "Christoffel's equation for sound", "values": {"longitudinal speed of sound": 5.24, "transverse speed of sound": 2.36, "Debye temperature": 319}}], "meta-GGAs": [{"method": "LAK, from the elastic constants", "program": "VASP 6.6.1", "structure_from": "LAK", "calculation": "Christoffel's equation for sound", "values": {"longitudinal speed of sound": 4.92, "transverse speed of sound": 2.19, "Debye temperature": 287}}, {"method": "MS2, from the elastic constants", "program": "VASP 6.6.1", "structure_from": "MS2", "calculation": "Christoffel's equation for sound", "values": {"longitudinal speed of sound": 5.46, "transverse speed of sound": 2.5, "Debye temperature": 340}}, {"method": "OFR2, from the elastic constants", "program": "VASP 6.6.1", "structure_from": "OFR2", "calculation": "Christoffel's equation for sound", "values": {"longitudinal speed of sound": 5.3, "transverse speed of sound": 2.38, "Debye temperature": 324}}, {"method": "revTPSS, from the elastic constants", "program": "VASP 6.6.1", "structure_from": "revTPSS", "calculation": "Christoffel's equation for sound", "values": {"longitudinal speed of sound": 5.48, "transverse speed of sound": 2.51, "Debye temperature": 341}}, {"method": "r²SCAN+D3, from the elastic constants", "program": "our DFT code", "structure_from": "r²SCAN+D3", "calculation": "Christoffel's equation for sound", "values": {"longitudinal speed of sound": 5.4, "transverse speed of sound": 2.47, "Debye temperature": 335}, "vCPU_hours": 2.8, "longest_run": "Our DFT code, r²SCAN+D3 relaxation in a fixed cell for the elastic constants (9 atoms, 2,420 k-points, 5 steps): 5.4 min on 16 vCPUs (Intel Xeon)"}, {"method": "r²SCAN+D4, from the elastic constants", "program": "our DFT code", "structure_from": "r²SCAN+D4", "calculation": "Christoffel's equation for sound", "values": {"longitudinal speed of sound": 5.35, "transverse speed of sound": 2.43, "Debye temperature": 329}, "vCPU_hours": 2.5, "longest_run": "Our DFT code, r²SCAN+D4 relaxation in a fixed cell for the elastic constants (9 atoms, 2,299 k-points, 5 steps): 3.3 min on 16 vCPUs (AMD EPYC)"}, {"method": "r²SCAN+rVV10, from the elastic constants", "program": "our DFT code", "structure_from": "r²SCAN+rVV10", "calculation": "Christoffel's equation for sound", "values": {"longitudinal speed of sound": 5.37, "transverse speed of sound": 2.44, "Debye temperature": 331}, "vCPU_hours": 2.0, "longest_run": "Our DFT code, r²SCAN+rVV10 relaxation in a fixed cell for the elastic constants (9 atoms, 2,299 k-points, 5 steps): 3.0 min on 16 vCPUs (AMD EPYC)"}, {"method": "r²SCAN, from the elastic constants", "program": "our DFT code", "structure_from": "r²SCAN", "calculation": "Christoffel's equation for sound", "values": {"longitudinal speed of sound": 5.27, "transverse speed of sound": 2.37, "Debye temperature": 321}, "vCPU_hours": 2.0, "longest_run": "Our DFT code, r²SCAN relaxation in a fixed cell for the elastic constants (9 atoms, 2,299 k-points, 5 steps): 3.4 min on 16 vCPUs (AMD EPYC)"}, {"method": "r²SCAN, from the elastic constants", "program": "VASP 6.6.1", "structure_from": "r²SCAN", "calculation": "Christoffel's equation for sound", "values": {"longitudinal speed of sound": 5.26, "transverse speed of sound": 2.36, "Debye temperature": 318}}, {"method": "SCAN, from the elastic constants", "program": "VASP 6.6.1", "structure_from": "SCAN", "calculation": "Christoffel's equation for sound", "values": {"longitudinal speed of sound": 5.37, "transverse speed of sound": 2.36, "Debye temperature": 320}}], "hybrid functionals": [{"method": "HSE06+D3, from the polycrystal's moduli", "program": "our DFT code", "structure_from": "HSE06+D3", "calculation": "small strains in HSE06", "notes": ["Our DFT code strained the relaxed crystal in HSE06+D3. Its stresses are corrected for a coarse k-mesh by runs of r²SCAN+rVV10."], "caution": "Some of these results are doubtful; see the notes after them.", "values": {"Debye temperature": 362}, "vCPU_hours": 7.8, "longest_run": "Our DFT code, HSE06+D3 relaxation in a fixed cell for the elastic constants (9 atoms, 128 k-points, 4 steps): 7.4 min on 16 vCPUs (Intel Xeon)", "notes_on_the_results": {"notes": ["With 225 k-points on the coarse mesh in place of 128, the bulk and shear moduli are 225 and 70.2 GPa, and single strains' stiffnesses move by up to 29%."]}}, {"method": "HSE06, from the polycrystal's moduli", "program": "our DFT code", "structure_from": "HSE06", "calculation": "small strains in HSE06", "notes": ["Our DFT code strained the relaxed crystal in HSE06. Its stresses are corrected for a coarse k-mesh by runs of r²SCAN."], "caution": "Some of these results are doubtful; see the notes after them.", "values": {"Debye temperature": 336}, "vCPU_hours": 5.2, "longest_run": "Our DFT code, HSE06 relaxation in a fixed cell for the elastic constants (9 atoms, 112 k-points, 5 steps): 3.3 min on 16 vCPUs (AMD EPYC)", "notes_on_the_results": {"notes": ["With 200 k-points on the coarse mesh in place of 112, the bulk and shear moduli are 195 and 55.7 GPa, and single strains' stiffnesses move by up to 6%."]}}, {"method": "HSEsol, from the polycrystal's moduli", "program": "our DFT code", "structure_from": "HSEsol", "calculation": "small strains in a hybrid", "notes": ["Our DFT code strained the relaxed crystal in HSEsol. Its stresses are corrected for a coarse k-mesh by runs of r²SCAN."], "caution": "Some of these results are doubtful; see the notes after them.", "values": {"Debye temperature": 350}, "vCPU_hours": 5.8, "longest_run": "Our DFT code, HSEsol relaxation in a fixed cell for the elastic constants (9 atoms, 112 k-points, 4 steps): 3.8 min on 16 vCPUs (Intel Xeon)", "notes_on_the_results": {"notes": ["With 200 k-points on the coarse mesh in place of 112, the bulk and shear moduli are 213 and 61.3 GPa, and single strains' stiffnesses move by up to 5%."]}}, {"method": "PBE0, from the polycrystal's moduli", "program": "our DFT code", "structure_from": "PBE0", "calculation": "small strains in a hybrid", "notes": ["Our DFT code strained the relaxed crystal in PBE0. Its stresses are corrected for a coarse k-mesh by runs of r²SCAN.", "With unscreened exchange a metal's shear constants may be further off."], "caution": "Some of these results are doubtful; see the notes after them.", "values": {"Debye temperature": 325}, "vCPU_hours": 6.0, "longest_run": "Our DFT code, PBE0 relaxation in a fixed cell for the elastic constants (9 atoms, 112 k-points, 4 steps): 4.2 min on 16 vCPUs (AMD EPYC)", "notes_on_the_results": {"notes": ["With 200 k-points on the coarse mesh in place of 112, the bulk and shear moduli are 196 and 53.9 GPa, and single strains' stiffnesses move by up to 42%."]}}, {"method": "r²SCAN0, from the polycrystal's moduli", "program": "our DFT code", "structure_from": "r²SCAN0", "calculation": "small strains in a hybrid", "notes": ["Our DFT code strained the relaxed crystal in r²SCAN0. Its stresses are corrected for a coarse k-mesh by runs of r²SCAN.", "With unscreened exchange a metal's shear constants may be further off."], "caution": "Some of these results are doubtful; see the notes after them.", "values": {"Debye temperature": 328}, "vCPU_hours": 6.3, "longest_run": "Our DFT code, r²SCAN0 relaxation in a fixed cell for the elastic constants (9 atoms, 112 k-points, 4 steps): 3.4 min on 16 vCPUs (AMD EPYC)", "notes_on_the_results": {"notes": ["With 200 k-points on the coarse mesh in place of 112, the bulk and shear moduli are 205 and 55.2 GPa, and single strains' stiffnesses move by up to 49%."]}}, {"method": "r²SCANh, from the polycrystal's moduli", "program": "our DFT code", "structure_from": "r²SCANh", "calculation": "small strains in a hybrid", "notes": ["Our DFT code strained the relaxed crystal in r²SCANh. Its stresses are corrected for a coarse k-mesh by runs of r²SCAN.", "With unscreened exchange a metal's shear constants may be further off."], "caution": "Some of these results are doubtful; see the notes after them.", "values": {"Debye temperature": 336}, "vCPU_hours": 5.7, "longest_run": "Our DFT code, r²SCAN relaxation in a fixed cell for the elastic constants (9 atoms, 1,296 k-points, 5 steps): 4.0 min on 16 vCPUs (Intel Xeon)", "notes_on_the_results": {"notes": ["With 200 k-points on the coarse mesh in place of 112, the bulk and shear moduli are 197 and 55.6 GPa, and single strains' stiffnesses move by up to 13%."]}}]}, "without_a_value": [{"methods": ["Christoffel's equation for sound, on vdW-DF2 in VASP"], "why": "It ran, and gave no value of this that we count. Its report says: No moduli are given, since the strain ε₆ costs too little to tell whether the crystal is mechanically stable."}, {"methods": ["small strains in a hybrid, on B3LYP in our DFT code"], "why": "It ran, and gave no value of this that we count. Its report says: There are no reliable elastic constants in B3LYP. The stiffness against some strain depends too strongly on the k-mesh."}], "notes_on_the_results": {"notes_on_several_methods": [{"methods": ["HSE06+D3, from the polycrystal's moduli", "HSE06, from the polycrystal's moduli", "HSEsol, from the polycrystal's moduli", "PBE0, from the polycrystal's moduli", "r²SCAN0, from the polycrystal's moduli", "r²SCANh, from the polycrystal's moduli"], "note": "r²SCAN has next to no gap there, so that correction is rough."}]}}